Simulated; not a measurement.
{"formula": "Rh2ZrSb", "space_group": "P6_3/mmc", "property": "electric field gradients and quadrupole couplings", "method": {"name": "r²SCAN", "program": "dft", "known_error": "In our tests on 74 crystals, 83 quadrupole couplings of various elements lay typically 10% from the measured ones, and within 25% four times in five, though small ones can be far off."}, "notes": ["The gradients are for atoms at rest. Vzz is the tensor's principal value of largest size. A coupling is the size of eQVzz/h, for the isotope's tabulated quadrupole moment Q (Stone, IAEA, INDC(NDS)-0833, 2021).", "Spin–orbit coupling is left out, which can move the gradients at and beside Sb. In our tests it moved some heavy elements' by next to nothing, and Bi's in Bi₂Se₃ by over half."], "caution": "Some of these results are doubtful; see the notes after them.", "structure": {"cell": {"a": 4.355, "c": 8.698}, "sites": [["Rh", "4f", "1/3", "2/3", 0.589], ["Zr", "2c", "1/3", "2/3", 0.25], ["Sb", "2a", 0, 0, 0]], "relaxed_in": "r²SCAN", "starting_structure": "a calculated one from the Alexandria database"}, "values": {"sites": {"Rh": {"Vzz_1e21_V_per_m2": -8.97, "asymmetry": 0.0}, "Zr": {"Vzz_1e21_V_per_m2": -4.86, "asymmetry": 0.0, "isotope": "91Zr", "quadrupole_coupling_size_MHz": 20.7, "highest_NQR_line_MHz": 6.21}, "Sb": {"Vzz_1e21_V_per_m2": 15.6, "asymmetry": 0.0, "Vzz_axis": "along c", "isotope": "121Sb", "quadrupole_coupling_size_MHz": 205, "highest_NQR_line_MHz": 61.5}}}, "ground_state": {"method": "r²SCAN", "program": "dft", "energy_above_hull_meV_per_atom": 112, "magnetic_order": "none"}, "notes_on_the_results": {"notes": ["By Löwdin's projections, Sb's p orbital along the axis of Vzz holds 1.11 electrons, and the two across it 1.18 each on average. These counts move charge from anions to cations, so they compare only between sites with like neighbours, and to about 0.03 electron. In our tests an imbalance of under 0.2 electron followed the gradient poorly.", "At Rh and Zr, a coarser mesh of k-points may change the gradient by up to a quarter, or by 0.04 × 10²¹ V/m² where it is small."]}, "run_times": {"this_property": ["r²SCAN single point with electric field gradients (8 atoms, 3,610 k-points): 19 s on 16 vCPUs (Intel Xeon).", "r²SCAN single point with electric field gradients (8 atoms, 1,800 k-points): 32 s on 4 vCPUs (Intel Xeon).", "r²SCAN single point (8 atoms, 864 k-points): 36 s on 4 vCPUs (Intel Xeon).", "Together these used 9.6 vCPU-minutes."]}}